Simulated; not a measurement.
{"formula": "Zr3Pd4Bi4", "space_group": "I-42m", "property": "refractive index and optical absorption", "method": {"name": "r²SCAN by independent particles, moved to HSE06's gap, without excitons, local fields, phonons or spin–orbit coupling", "program": "dft", "known_error": "In our tests on 54 crystals with direct gaps over 1.2 eV, it missed the refractive index measured below the gap by 3% on average, while Abbe numbers were about a quarter too high, and absorption near the edge was often only half the measured."}, "notes": ["If p, d or f levels of Bi form a band edge, spin–orbit coupling mixes them, which can brighten a weak or forbidden transition, though not one that parity forbids.", "The onsets share the error of HSE06's gap. In our tests on nine compounds of Pd, Pt or Ir without moments, none an oxide, fluoride or chloride, HSE06 missed the measured gap by 0.3 eV on average, either way.", "Coordinates of k are in the reciprocal axes of the conventional cell.", "The remaining notes are on the crystal's structure and ground state.", "Without spin–orbit coupling, the gap in r²SCAN of a compound of Pb, Bi or Po can be far wider than the real one, as it is in PbTe and Bi₂Te₃."], "caution": "Some of these results are doubtful; see the notes after them.", "values": {"refractive_index_at_long_wavelengths": 4.44, "electronic_permittivity": 19.7, "refractive_index_at_589_nm": 5.02, "refractive_index_at_589_nm_by_polarisation": {"across c": 5.4, "along c": 4.25}, "birefringence_at_long_wavelengths": 0.065, "birefringence_at_589_nm": 1.154, "abbe_number": null, "onset_of_direct_absorption_at_1_per_μm_eV": 1.28, "onset_above_band_gap_eV": 0.72, "onset_of_direct_absorption_at_10_per_μm_eV": 1.41, "direct_absorption_at_589_nm_per_μm": 61, "efficiency_of_an_ideal_solar_cell_0.5_μm_thick_by_direct_absorption_percent": 9.3}, "structure": {"cell": {"a": 6.483, "c": 12.716}, "sites": [["Zr", "2a", 0, 0, 0], ["Zr", "4d", 0, 0.5, 0.25], ["Pd", "8i", 0.234, 0.234, 0.1298], ["Bi", "4c", 0, 0.5, 0], ["Bi", "4e", 0, 0, 0.2675]], "relaxed_in": "r²SCAN", "starting_structure": "a calculated one from the Open Quantum Materials Database"}, "ground_state": {"method": "r²SCAN", "program": "dft", "energy_above_hull_meV_per_atom": 0, "magnetic_order": "none"}, "notes_on_the_results": {"notes": ["Every transition is moved up by 0.16 eV, which makes the least direct gap 1.24 eV, as in HSE06. The band gap in HSE06 is 0.55 eV, and without phonons nothing is absorbed between the two.", "The transition across r²SCAN's least direct gap, at a point near k = (0.14, 0.14, 0), is weak: its Kane energy 2|p|²/m is 0.28 eV, as a mean over polarisations (0.42 across c and 0.00 along c). The first transition at that point whose mean Kane energy is 1 eV or more lies 0.19 eV higher.", "The polarisations' onsets lie close together: their spread, from where one reaches 1 per μm to where all do, is 0.03 eV.", "Up to 8 eV, the mean ε₂, smoothed, has a peak of 30 at 2.2 eV.", "Light of 589 nm lies above the direct gap, so the index there is the real part of a complex one, which we haven't tested and which can change fast with the wavelength. The mean index doesn't rise from 656 nm to 486, where it is 5.98 and 3.88, so it has no Abbe number.", "Sunlight (AM1.5G) offers 64.8 mA/cm² above the band gap of 0.55 eV, of which a film 500 nm thick on a mirror, with no reflection at its front, absorbs 36.9 by direct transitions. With only the radiative loss of a perfect absorber with that gap, a film's efficiency would be 9.3%. With so indirect a gap a real film also absorbs with a phonon's help, as silicon does, and could be far more efficient.", "Spin–orbit coupling, which is left out, narrows the least direct gap by 0.14 eV, and may move the onsets by as much."]}, "run_times": {"this_property": ["HSE06 single point with band energies (11 atoms, 75 k-points, bands at 9 k-points): 71 s on 16 vCPUs (AMD EPYC).", "r²SCAN single point with independent-particle optics, 2 runs (11 atoms, 147 k-points): 31 s (1 k-point for the optics, 52 empty bands) and 9.1 min (85 empty bands) on 4 vCPUs (AMD EPYC).", "Together these used 57 vCPU-minutes."]}}